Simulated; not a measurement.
{"formula": "Zr2Pt2GaSb", "space_group": "I-42d", "property": "point defect", "of": {"defect": "Pt vacancy"}, "method": {"name": "r²SCAN supercell at one k-point, searched from several starting structures in PBEsol, corrected for its size, and set against HSE06's band edges", "program": "VASP 6.6.1, with our DFT code for the band edges and the permittivity, and pydefect 0.10.1 for the correction"}, "notes": ["This method has missed carriers that trap themselves on low-spin Co in its oxides, so it may miss one on Pt here, and a level near a band edge may in truth be deeper.", "The remaining notes are on the crystal's structure and ground state.", "In an intermetallic compound, boride, carbide or silicide of a transition metal, the gap in r²SCAN can be too wide as well as too narrow.", "With spin–orbit coupling a gap in r²SCAN is usually too narrow, so it needn't be nearer the real one than the gap without."], "caution": "Some of these results are doubtful; see the notes after them.", "structure": {"cell": {"a": 6.292, "c": 12.567}, "sites": [["Zr", "8c", 0, 0, 0.2446], ["Pt", "8d", 0.2443, 0.25, 0.125], ["Ga", "4a", 0, 0, 0], ["Sb", "4b", 0, 0, 0.5]], "relaxed_in": "r²SCAN", "starting_structure": "a calculated one from the Open Quantum Materials Database"}, "values": {"host_band_gap_eV": 1.4, "stable_charges": [0, -1], "transition_levels": [{"charges": "0/-1", "above_valence_band_eV": 1.2, "below_conduction_band_eV": 0.2}], "formation_energy_with_fermi_level_at_valence_band_top_eV": {"+2": 1.82, "+1": 1.61, "0": 1.59, "-1": 2.79}, "formation_energy_with_fermi_level_in_mid_gap_eV": 1.59, "growth_for_these_energies": {"favours_the_defect": "most", "chemical_potentials_from_elements_at_0_K_eV": {"Pt": -1.79}, "in_equilibrium_with": ["solid Zr₅GaSb₃ (structure by analogy)", "solid ZrGa₂ from our own calculations"]}, "opposite_growth": {"chemical_potentials_from_elements_at_0_K_eV": {"Pt": -0.82}, "in_equilibrium_with": ["solid Zr₃Pt₄Sb₄ from OQMD", "solid ZrPt₃ from the Materials Project", "solid Pt₂ZrGa from our own calculations"], "adds_to_formation_energy_eV": 0.97}, "unpaired_electrons": {"0": 0, "-1": 1}}, "ground_state": {"method": "r²SCAN", "program": "our DFT code", "energy_above_hull_meV_per_atom": 0, "magnetic_order": "none"}, "notes_on_the_results": {"notes": ["Charges from +2 to −4 were calculated, in a supercell of 60 atoms whose images lie 11.8 Å apart. There, at one mean-value k-point, away from Γ, VASP relaxed 17 defect structures with PBEsol, and then, with r²SCAN, the best at each charge that the defect held. A relaxation stops, often at its first step in the second functional, once it is predicted to gain under 4 meV more in the first or 8 meV in the second, and that gain is counted. One that runs out of steps may have up to 50 meV left. The size correction (after Kumagai and Oba) uses a static permittivity of 20.", "Aligned by the mean electrostatic potential, HSE06's valence-band top lies 0.19 eV below r²SCAN's, and its conduction-band bottom level with r²SCAN's, whose gap is 1.22 eV with the supercell's settings. These values leave out spin–orbit coupling, which narrows the ground state's gap by 0.13 eV. Unless it is said below, a deep level stays put while those edges move, so its depth changes by that edge's shift.", "No positive state was found to be stable in the gap (though the crossing (+1/0) lies only 0.02 eV inside the valence band). At a charge of −1 the electron has a wide orbital made of the band's own states, so that electron's energy is counted from the conduction-band bottom, and moves with it from r²SCAN to HSE06.", "At a charge of 0, its 4 nearest Zr (at first 2.66 to 2.78 Å away) move about 0.2 Å inwards, its 2 nearest Ga (at first 2.70 Å away) move by under 0.05 Å on average, and its 2 nearest Sb (at first 2.74 Å away) move about 0.05 Å inwards. At a charge of −1, with one unpaired electron and 48% of the atoms' spin on four Zr, its 4 nearest Zr (at first 2.66 to 2.78 Å away) move about 0.2 Å inwards, its 2 nearest Ga (at first 2.70 Å away) move by under 0.05 Å on average, and its 2 nearest Sb (at first 2.74 Å away) move about 0.05 Å inwards.", "The following capture's numbers are only for information, and aren't settled, since a carrier has a wide orbital, which so small a cell confines. At a charge of −1 the defect can capture a hole from the valence-band top, which frees 1.20 eV. The atoms then move, by 0.8 amu^½ Å in mass-weighted distance, and give 0.05 eV to phonons, so the emission peaks at 1.15 eV. They relax too little within the cell for the phonons' energy to be told from noise, but by a classical estimate the band is 0.11 eV wide at half its height at 300 K. As it came, that energy is 21 meV, for a Huang–Rhys factor of 2.2, which is only for information. The two states' parabolas cross 7.3 eV up, which is the classical barrier to capture without light. Any error in HSE06's gap passes into these energies.", "These further numbers aren't settled. A state at a charge of −2 isn't counted, since a carrier is too loosely held for this method to be trusted on its energy. If it is counted, then by r²SCAN's own states, at +2, +1, 0, −1, −2, −3 and −4, (−1/−2) lies 0.07 eV below the conduction-band bottom. A carrier in a wide orbital is counted from its band edge there, and moves with it from r²SCAN to HSE06. The energy of so spread an electron depends on the cell. At its one k-point, the perfect crystal's lowest empty level lies 0.16 eV above the conduction-band bottom.", "With the Fermi level at the valence-band top, the formation energy is 5.62 eV at a charge of −3 and 7.29 eV at −4. By these runs those charges are never stable, and in a larger cell the defect may not keep them.", "At a charge of +2 and +1, where it isn't stable, the last carriers may be the band's own, which only so small a cell holds near the defect."], "on_the_method": {"known_error": "This sort of defect wasn't checked systematically, but donors' levels deeper than 0.1 eV were 0.4 eV from measured ones on average, and anion vacancies' 0.6 eV; formation energies were 0.5 eV off for Schottky and Frenkel pairs, nearly all in halides, and a like calculation of neutral oxygen vacancies was 0.8 eV off."}}, "run_times": {"this_property": ["Our DFT code, r²SCAN single point (12 atoms, 36 k-points): 10 s on 4 vCPUs (AMD EPYC).", "Our DFT code, HSE06 single point with band energies (12 atoms, 75 k-points, bands at 2 k-points): 2.3 min on 16 vCPUs (AMD EPYC).", "Our DFT code, r²SCAN single point with band energies (12 atoms, 75 k-points, bands at 4 k-points): 13 s on 4 vCPUs (AMD EPYC).", "Our DFT code, r²SCAN DFPT Γ-point phonons, permittivity and Born charges with their ground state (12 atoms, 5×5×5 k-mesh, further k-points of its own for the field's response): 69 s on 16 vCPUs (AMD EPYC).", "pydefect, finite-size charge corrections, 25 runs: 2 to 3 s each on 4 vCPUs (AMD EPYC), summing to 65 s.", "Its runs, timed or not, include those on the perfect crystal, and any on an element, but not those behind its hull of competing phases."]}}